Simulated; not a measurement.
{"formula": "KInAs2O7", "space_group": "P-1", "property": "band gap under pressure", "method": {"name": "r²SCAN, from cells of slightly less and more volume with the shape and atoms relaxed, at 0 K", "program": "dft", "known_error": "In our tests of r²SCAN on nine mostly stiff crystals without moments, the gap's dE/d ln V was on average 1.0 eV from the measured one and its dE/dP 7 meV per GPa, though a soft crystal's error per GPa can be many times that."}, "notes": ["The remaining notes are on the crystal's structure and ground state.", "The gap in r²SCAN is typically 20 to 30% too narrow, by our tests."], "caution": "Some of these results are doubtful; see the notes after them.", "values": {"gap_slope_with_pressure_meV_per_GPa": 24.9, "gap_slope_with_log_volume_eV": -0.95, "least_direct_gap_slope_with_log_volume_eV": -1.03, "hydrostatic_bulk_modulus_GPa": 38.0}, "structure": {"cell": {"a": 7.729, "b": 8.57, "c": 10.51, "alpha": 88.49, "beta": 89.78, "gamma": 73.97}, "sites": [["K", "2i", 0.1547, 0.457, 0.1759], ["K", "2i", 0.1819, 0.9399, 0.3234], ["In", "2i", 0.2338, 0.7391, 0.908], ["In", "2i", 0.2349, 0.2301, 0.6008], ["As", "2i", 0.1227, 0.6687, 0.6062], ["As", "2i", 0.1617, 0.1482, 0.927], ["As", "2i", 0.4396, 0.3262, 0.8533], ["As", "2i", 0.4513, 0.7943, 0.6348], ["O", "2i", 0.0116, 0.2913, 0.0057], ["O", "2i", 0.0118, 0.7817, 0.4841], ["O", "2i", 0.0674, 0.7803, 0.7373], ["O", "2i", 0.0941, 0.4844, 0.6229], ["O", "2i", 0.1097, 0.1664, 0.772], ["O", "2i", 0.1922, 0.9651, -0.0051], ["O", "2i", 0.2683, 0.4923, 0.8648], ["O", "2i", 0.3345, 0.2661, 0.4144], ["O", "2i", 0.3323, 0.97, 0.5688], ["O", "2i", 0.3522, 0.6473, 0.5755], ["O", "2i", 0.366, 0.6553, 0.0907], ["O", "2i", 0.3731, 0.1839, 0.9516], ["O", "2i", 0.4543, 0.7734, 0.7939], ["O", "2i", 0.4658, 0.2484, 0.7069]], "relaxed_in": "r²SCAN", "starting_structure": "a calculated one from the Materials Cloud three-dimensional crystals database, as copied in the data set Massive Atomic Diversity"}, "ground_state": {"method": "r²SCAN", "program": "dft", "energy_above_hull_meV_per_atom": 0, "band_gap_eV": 3.59, "magnetic_order": "none"}, "notes_on_the_results": {"notes": ["With 2% less and more volume (steps of 0.02 in ln V), and the shape and atoms relaxed, the pressure changes by +0.80 and −0.72 GPa, which is a bulk modulus of 38.0 GPa. Each 1% of volume changes a by 0.26%, b by 0.37% and c by 0.40%, and the angles too.", "The r²SCAN gap changes by +18 meV when squeezed and by −19 meV when stretched, so dE/d ln V is −0.95 eV and dE/dP is 24.9 meV per GPa.", "The least direct gap changes by +19 meV when squeezed and by −22 meV when stretched, so its dE/d ln V is −1.03 eV and its dE/dP is 27.2 meV per GPa.", "A slope of under 1 eV in the volume is within the method's error, so even its sign is unsure."]}, "run_times": {"this_property": ["r²SCAN relaxation in a fixed cell, 9 runs (44 atoms, 60 k-points): from 55 s (4 steps) to 2.2 min (7 steps) on 16 vCPUs, summing to 14 min.", "r²SCAN single point with band energies, 3 runs (44 atoms, 18 k-points, bands at 37 k-points): 19 to 23 s each on 16 vCPUs, summing to 63 s.", "Together these used 4.0 vCPU-hours."]}}